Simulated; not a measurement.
{"property": "hyperfine couplings of a paramagnetic defect, as ESR and ENDOR would see them", "host": "SiGe, ordered as zinc blende (the real alloy is random)", "formula": "SiGe", "defect": "C on a site of Si next to an interstitial H", "symbol": "C_Si–H_i", "charge": 0, "spin_S": "1/2", "method": "Every coupling is calculated by DFT, and not measured, in the plane-wave PAW program VASP 6.6.1 (a patched build), with the tensors as in Szász, Hornos, Marsman and Gali (Phys. Rev. B 88, 075202). Each is under its method's name: the screened hybrid HSE06; DD-PBE0, an unscreened hybrid with a share of 1/ε∞ = 0.081 of exact exchange (with ε∞ from HSE06 in our DFT code); the meta-GGA r²SCAN; or the GGA PBEsol. With less exact exchange a trapped carrier tends to spread further. The cell has 216 sites, on r²SCAN's lattice from our DFT code, with the Γ point alone, a cutoff of 400 eV and the PAW files C, Ge_GW, H and Si_GW. The starting structure and the spin came from an earlier search over sites, shapes and spins, in r²SCAN and HSE06 in our DFT code. HSE06 relaxed it at that spin, aiming at forces under 0.05 eV/Å. Each method was then made self-consistent at that one structure and spin, from HSE06's orbitals. To show the one k-point's error, which is probably smaller in the hybrids, PBEsol was also run on a 2×2×2 Monkhorst–Pack mesh. The contact term includes VASP's perturbative term for the core's polarisation at C, which VASP finds with a GGA's potential in every method. It leaves out the frozen core's polarisation at Ge and Si. No quadrupole coupling is given for Ge, as the field gradient there depends too much on the PAW file or on spin–orbit coupling. The calculation is scalar-relativistic, with no spin–orbit coupling, and so has no g shift and no orbital term. It has no vibrations either. Nuclear spins, moments and abundances are from EasySpin's table, after Stone (IAEA INDC(NDS)-0658 and 0650).", "lab_check": "For nuclei other than transition-metal guests' own, the method passed its check against 73 measured couplings of 45 centres: HSE06's median error in a coupling's size was 7%, with 65 within 30%. DD-PBE0's was 7%, r²SCAN's 10% and PBEsol's 19%. HSE06's median error in 16 measured quadrupole couplings' sizes was 8%, and 58 of 71 centres had the point group of their source's model. Signs weren't checked, and many of the measured values were read from abstracts or from others' tables. Another 8 measured centres have no finished calculation.", "known_error": "In tests in HSE06 on a few centres, the largest coupling of the atom with the most spin changed by up to 7% in a cell twice as large (5 centres, in SiC, AlN, Si₃N₄ and HfO₂), by up to 3% with a higher cutoff and finer grids (9 centres), and by under 1% when relaxed further (10). In the first two of those tests, weaker couplings changed by up to 11% and 6%. All of those were at the Γ point. For five more centres in smaller cells of InGaZnO₄, In₂O₃ and ZnO, three of them at a mean-value point, the higher cutoff and finer grids changed none by over 4%. In narrower gaps the spin reaches further, and the errors are larger: for Se⁺ in Si, in PBEsol, 512 sites on a mesh changed the nearest Si's coupling by about 20%, and a weaker one by over a factor of two. Each PAW file was tested on a few small radicals or free ions, against all-electron X2C in PySCF in the same functional, with the coupling's operator by our own code. Each isotope below has VASP's error in a for the worst test with s-like spin, and for the worst with pure p or d spin, whose a comes from polarisation alone, where there was such a test. Those errors are percentages of the all-electron HSE06 value, and a positive one lies on the side away from zero. With p or d spin, much of r²SCAN's and PBEsol's difference from HSE06 in a is this error in the core's treatment, so b and the atoms' spins compare the functionals more fairly. The field gradients weren't tested in that way. Quadrupole couplings of B, Zn, Ga, Ge and In may be somewhat off. Searching 61 defects again, with three times the random moves, found a lower state at 7 of their 183 stable charges (4%).", "definitions": "Couplings are for H = S·A·I, with the state's whole spin S, and include the sign of the isotope's magnetic moment. The isotropic part a is the contact term. The axial part b is half of the dipolar principal value of largest size, so an axial tensor has a + 2b along its axis and a − b across it. At g = 2, 28.0 MHz splits a line by 1 mT. Vzz is the electric field gradient's principal value of largest size, and η is |Vxx − Vyy|/|Vzz|. In the methods other than HSE06, b and Vzz are from the principal values whose axes lie nearest to HSE06's. An atom's spin is the net spin, in electrons, of all the space that is nearer to it than to any other atom, so a vacancy's is shared among its neighbours. The parts by angular momentum are those within its PAW sphere, which misses much of a diffuse orbital and can take in some of a neighbour's. Places are in Å from the defect's middle. They and the axes are in the Cartesian frame of the primitive cell below. A small v is a vacancy.", "structure_in_HSE06": {"in_words": "One H lies between the sites, with 1 C at 1.11 Å and 4 Ge at 2.16 to 2.52 Å. One C lies 0.44 Å from a 4-fold site of Si, with 1 H at 1.11 Å and 3 Ge at 2.05 Å. Those two atoms are 1.11 Å apart.", "atoms_as_element_x_y_z_spin": ["H -0.32 -0.32 -0.32 0.13", "C 0.32 0.32 0.32 0.06", "Ge 1.39 1.38 -1.07 0.01", "Ge -1.07 1.38 1.39 0.01", "Ge 1.38 -1.07 1.38 0.01", "Ge -1.57 -1.57 -1.57 0.43"]}, "spin_on_all_atoms_by_element": {"HSE06": {"C": 0.06, "Ge": 0.62, "H": 0.13, "Si": 0.19}, "DD-PBE0": {"C": 0.06, "Ge": 0.6, "H": 0.12, "Si": 0.23}, "r²SCAN": {"C": 0.07, "Ge": 0.61, "H": 0.12, "Si": 0.2}, "PBEsol": {"C": 0.05, "Ge": 0.57, "H": 0.1, "Si": 0.28}, "PBEsol on the mesh": {"C": 0.06, "Ge": 0.58, "H": 0.12, "Si": 0.24}}, "isotopes": {"¹³C": {"I": "1/2", "γ/2π_MHz/T": 10.708, "natural_abundance_percent": 1.07, "tests_on_radicals": {"with s-like spin": {"all_electron_a_in_HSE06_MHz": 288, "VASP's_error_percent": {"HSE06": 1, "r²SCAN": 9, "PBEsol": 5}}, "with pure p spin": {"all_electron_a_in_HSE06_MHz": 83.2, "VASP's_error_percent": {"HSE06": 5, "r²SCAN": 40, "PBEsol": 19}}, "VASP's_error_in_b_in_HSE06_percent": 3}}, "¹H": {"I": "1/2", "γ/2π_MHz/T": 42.577, "natural_abundance_percent": 99.9885, "tests_on_radicals": {"with s-like spin": {"all_electron_a_in_HSE06_MHz": 1440, "VASP's_error_percent": {"HSE06": 0, "r²SCAN": 1, "PBEsol": 0}}}}, "⁷³Ge": {"I": "9/2", "γ/2π_MHz/T": -1.49, "Q_barn": -0.19, "natural_abundance_percent": 7.73, "tests_on_radicals": {"with s-like spin": {"all_electron_a_in_HSE06_MHz": -209, "VASP's_error_percent": {"HSE06": 1, "r²SCAN": -2, "PBEsol": 1}}, "with pure p spin": {"all_electron_a_in_HSE06_MHz": -60.2, "VASP's_error_percent": {"HSE06": -3, "r²SCAN": -14, "PBEsol": 0}}, "VASP's_error_in_b_in_HSE06_percent": 1}}, "²⁹Si": {"I": "1/2", "γ/2π_MHz/T": -8.465, "natural_abundance_percent": 4.6832, "tests_on_radicals": {"with s-like spin": {"all_electron_a_in_HSE06_MHz": -416, "VASP's_error_percent": {"HSE06": 1, "r²SCAN": -5, "PBEsol": 2}}, "with pure p spin": {"all_electron_a_in_HSE06_MHz": -145, "VASP's_error_percent": {"HSE06": 3, "r²SCAN": -15, "PBEsol": 8}}, "VASP's_error_in_b_in_HSE06_percent": -1}}}, "about_the_shells": "No symmetry was imposed on the runs. The approximate point group has those of the crystal's operations that keep the nearby atoms within 0.07 Å (0.2 Å in a flexible network, if its bonds match), and the main spins and their couplings within 15%, in HSE06 or on a mesh if one was run. Spins and tensors are averaged over it, since the supercell and its k-point often have less symmetry than the defect. Where they split like nuclei by more than that, the group found is too low. A shell is the nuclei of one element that lie about as far from the defect's middle and whose principal values match within about 5% of the largest, by symmetry or by chance. Its values are their mean, and its place, neighbours and axis are those of one of them. Only the defect's own atoms, those with the most spin and the most strongly coupled are given, and none that lies nearly as close to the defect's image in the next cell. The values are for one frozen structure, whose spin can be gathered on fewer atoms than ESR finds. A real centre that hops or tunnels between like distortions shows their average, and one on another of the host's sites may differ.", "approximate_point_group": "C3v", "shells": [{"nucleus": "¹³C", "count": 1, "role": "the defect's own", "place_Å": "0.32 0.32 0.32", "from_the_nearest_atom_with_the_most_spin_Å": 3.27, "neighbours": "1 H at 1.11 Å and 3 Ge at 2.05 Å", "spin_on_each_atom": {"HSE06": 0.061, "DD-PBE0": 0.055, "r²SCAN": 0.065, "PBEsol": 0.047, "PBEsol on the mesh": 0.056}, "spin_in_its_sphere_in_HSE06": {"s": 0.014, "p": 0.036}, "isotropic_a_MHz": {"HSE06": 99.8, "DD-PBE0": 102, "r²SCAN": 108, "PBEsol": 104, "PBEsol on the mesh": 85.3}, "core's_part_of_a_in_HSE06_MHz": -5.14, "axial_b_MHz": {"PBEsol": 3.8, "PBEsol on the mesh": 5.84}, "principal_values_in_HSE06_MHz": [112, 93.5, 93.5], "axis_of_b_in_HSE06": "0.58 0.58 0.58"}, {"nucleus": "¹H", "count": 1, "role": "the defect's own", "place_Å": "-0.32 -0.32 -0.32", "from_the_nearest_atom_with_the_most_spin_Å": 2.16, "neighbours": "1 C at 1.11 Å", "spin_on_each_atom": {"HSE06": 0.132, "DD-PBE0": 0.121, "r²SCAN": 0.124, "PBEsol": 0.104, "PBEsol on the mesh": 0.116}, "spin_in_its_sphere_in_HSE06": {"s": -0.005, "p": 0.009}, "isotropic_a_MHz": {"HSE06": -23.3, "DD-PBE0": -16.0, "r²SCAN": -24.1, "PBEsol": -8.8, "PBEsol on the mesh": -7.23}, "axial_b_MHz": {"HSE06": 17.3, "DD-PBE0": 15.3, "r²SCAN": 17.7, "PBEsol": 12.3, "PBEsol on the mesh": 14.5}, "principal_values_in_HSE06_MHz": [-40.6, -40.6, 11.4], "axis_of_b_in_HSE06": "0.58 0.58 0.58"}, {"nucleus": "⁷³Ge", "count": 1, "role": "the one with the most spin in HSE06", "place_Å": "-1.57 -1.57 -1.57", "neighbours": "1 H at 2.16 Å and 3 Si at 2.35 Å", "spin_on_each_atom": {"HSE06": 0.432, "DD-PBE0": 0.384, "r²SCAN": 0.413, "PBEsol": 0.311, "PBEsol on the mesh": 0.357}, "spin_in_its_sphere_in_HSE06": {"s": 0.02, "p": 0.264, "d": -0.001}, "isotropic_a_MHz": {"HSE06": -46.1, "DD-PBE0": -30.9, "r²SCAN": -40.7, "PBEsol": -22.0, "PBEsol on the mesh": -28.5}, "axial_b_MHz": {"HSE06": -27.2, "DD-PBE0": -24.5, "r²SCAN": -26.7, "PBEsol": -20.1, "PBEsol on the mesh": -22.9}, "principal_values_in_HSE06_MHz": [-100, -18.9, -18.9], "axis_of_b_in_HSE06": "0.58 0.58 0.58"}, {"nucleus": "²⁹Si", "count": 3, "place_Å": "0.06 -5.52 -5.51", "from_the_nearest_atom_with_the_most_spin_Å": 5.81, "neighbours": "4 Ge at 2.39 to 2.40 Å", "spin_on_each_atom": {"HSE06": 0.025, "DD-PBE0": 0.026, "r²SCAN": 0.027, "PBEsol": 0.025, "PBEsol on the mesh": 0.026}, "spin_in_its_sphere_in_HSE06": {"s": 0.003, "p": 0.008}, "isotropic_a_MHz": {"HSE06": -27.4, "DD-PBE0": -27.8, "r²SCAN": -29.5, "PBEsol": -26.7, "PBEsol on the mesh": -28.8}, "axial_b_MHz": {"HSE06": -2.77, "DD-PBE0": -2.79, "r²SCAN": -2.9, "PBEsol": -2.57, "PBEsol on the mesh": -2.82}, "principal_values_in_HSE06_MHz": [-32.9, -24.9, -24.3], "axis_of_b_in_HSE06": "0.62 -0.56 -0.56"}, {"nucleus": "⁷³Ge", "count": 3, "place_Å": "-4.14 -1.34 -4.14", "from_the_nearest_atom_with_the_most_spin_Å": 3.65, "neighbours": "4 Si at 2.39 to 2.40 Å", "spin_on_each_atom": {"HSE06": 0.031, "DD-PBE0": 0.032, "r²SCAN": 0.03, "PBEsol": 0.032, "PBEsol on the mesh": 0.032}, "spin_in_its_sphere_in_HSE06": {"s": 0.005, "p": 0.011, "d": 0.003}, "isotropic_a_MHz": {"HSE06": -18.0, "DD-PBE0": -17.1, "r²SCAN": -17.6, "PBEsol": -14.9, "PBEsol on the mesh": -14.2}, "axial_b_MHz": {"HSE06": -1.5, "DD-PBE0": -1.48, "r²SCAN": -1.58, "PBEsol": -1.45, "PBEsol on the mesh": -1.44}, "principal_values_in_HSE06_MHz": [-21.0, -16.8, -16.1], "axis_of_b_in_HSE06": "0.53 0.66 0.53"}, {"nucleus": "²⁹Si", "count": 3, "place_Å": "-2.77 0.05 -2.77", "from_the_nearest_atom_with_the_most_spin_Å": 2.35, "neighbours": "4 Ge at 2.35 to 2.40 Å", "spin_on_each_atom": {"HSE06": 0.021, "DD-PBE0": 0.023, "r²SCAN": 0.017, "PBEsol": 0.024, "PBEsol on the mesh": 0.027}, "spin_in_its_sphere_in_HSE06": {"s": -0.002, "p": -0.004, "d": 0.005}, "isotropic_a_MHz": {"HSE06": 14.6, "DD-PBE0": 11.9, "r²SCAN": 11.7, "PBEsol": 8.49, "PBEsol on the mesh": 8.69}, "axial_b_MHz": {"HSE06": 0.75, "DD-PBE0": 0.79, "r²SCAN": 0.81, "PBEsol": 0.77, "PBEsol on the mesh": 0.77}, "principal_values_in_HSE06_MHz": [16.1, 14.4, 13.3], "axis_of_b_in_HSE06": "0.20 0.96 0.20"}, {"nucleus": "⁷³Ge", "count": 3, "place_Å": "-6.89 -1.33 -6.89", "from_the_nearest_atom_with_the_most_spin_Å": 7.54, "neighbours": "4 Si at 2.39 to 2.40 Å", "spin_on_each_atom": {"HSE06": 0.006, "DD-PBE0": 0.007, "r²SCAN": 0.007, "PBEsol": 0.008, "PBEsol on the mesh": 0.008}, "spin_in_its_sphere_in_HSE06": {"s": 0.001, "p": 0.002}, "isotropic_a_MHz": {"HSE06": -3.39, "DD-PBE0": -3.54, "r²SCAN": -3.67, "PBEsol": -3.27, "PBEsol on the mesh": -2.86}, "axial_b_MHz": {"HSE06": -0.29, "DD-PBE0": -0.31, "r²SCAN": -0.32, "PBEsol": -0.36, "PBEsol on the mesh": -0.38}, "principal_values_in_HSE06_MHz": [-3.97, -3.19, -3.02], "axis_of_b_in_HSE06": "0.52 0.68 0.52"}, {"nucleus": "⁷³Ge", "count": 6, "place_Å": "-4.07 1.44 -1.31", "from_the_nearest_atom_with_the_most_spin_Å": 3.92, "neighbours": "4 Si at 2.40 to 2.41 Å", "spin_on_each_atom": {"HSE06": 0.004, "DD-PBE0": 0.004, "r²SCAN": 0.005, "PBEsol": 0.005, "PBEsol on the mesh": 0.005}, "spin_in_its_sphere_in_HSE06": {"s": 0.001, "p": 0.001}, "isotropic_a_MHz": {"HSE06": -3.24, "DD-PBE0": -3.29, "r²SCAN": -3.4, "PBEsol": -3.0, "PBEsol on the mesh": -3.9}, "axial_b_MHz": {"HSE06": -0.17, "DD-PBE0": -0.18, "r²SCAN": -0.21, "PBEsol": -0.18, "PBEsol on the mesh": -0.19}, "principal_values_in_HSE06_MHz": [-3.58, -3.12, -3.04], "axis_of_b_in_HSE06": "0.74 -0.14 -0.66"}], "agreement_between_methods": {"about": "Each is against HSE06. The overlap is 1 − Σ|s − s′|/Σ(|s| + |s′|) over all atoms, and is 1 where their spins are the same. The counts and the mean are over the shells above that have a principal value of 5 MHz or more in HSE06, and the mean is of the changes' sizes, in the principal value whose axis lies nearest to that of HSE06's largest.", "DD-PBE0": {"overlap_of_the_atoms'_spins": 0.94, "shells_with_the_same_sign_of_a": "6 of 6", "same_strongest_shell": true, "mean_change_in_the_largest_principal_value_percent": 11}, "r²SCAN": {"overlap_of_the_atoms'_spins": 0.96, "shells_with_the_same_sign_of_a": "6 of 6", "same_strongest_shell": true, "mean_change_in_the_largest_principal_value_percent": 7}, "PBEsol": {"overlap_of_the_atoms'_spins": 0.84, "shells_with_the_same_sign_of_a": "6 of 6", "same_strongest_shell": true, "mean_change_in_the_largest_principal_value_percent": 24}}, "host_crystal": {"space_group": "F-43m", "primitive_cell_Å": ["2.7734 -2.7734 0.0000", "-2.7734 0.0000 -2.7734", "2.7734 2.7734 0.0000"], "supercell_matrix": [[3, 6, 3], [3, 0, 3], [3, 0, -3]], "nearest_image_Å": 16.6}, "run_times": ["a rough start in PBEsol or PBEsol+U, an HSE06 relaxation, and the couplings in HSE06 and then in the three other methods, and in PBEsol on a mesh, in VASP (217 atoms): 4,639 s on 32 vCPUs (Intel Xeon)."]}